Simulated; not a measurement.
{"formula": "ZnB2C8N8", "space_group": "P-3m1", "property": "orbital make-up of the electronic states", "method": {"name": "r²SCAN+rVV10, with Löwdin's projections of the states", "program": "our DFT code", "known_error": "In our tests on 61 crystals, our DFT code and VASP agreed within 0.05 eV on a centre and 1 point on a share nine times in ten, but another choice of orbitals often changes a share by 10 to 60% of itself, and typically moves a centre by 0.1 eV, or by 0.3 for an early metal's d and 0.7 for a metal's p."}, "notes": ["Our DFT code projects the states on free atoms' orbitals, made orthogonal by Löwdin's method, and our own script averages over energy, so counts and shares are approximate.", "A shell's centre is the mean energy of the middle 80% of its filled states, over all its element's atoms, and its marks are the means around their 10% and 90% points. Its count includes its share of the bonds, so a formally empty shell has one too.", "What a shell has below the lowest energy that is counted, as in the 2s bands of N, O and F, is left out, so its count can be short.", "In our tests against measurement (in arXiv:1505.05245 and arXiv:2007.11150), r²SCAN put the d states of Zn and Cd 1.6 to 3.2 eV too high.", "Energies are from the valence-band top, and states are counted down to −12 eV, or −17 for Zn 3d. A shell may have gaps between its marks, so its centre is a mean and needn't be a level. Weight in a distant band can pull a mark far out, and the centre too.", "The shares of the highest filled and the lowest empty state are means over any states that are degenerate with them. Those within 0.3 eV can differ, since a flatter band nearby can outweigh that state.", "The rest of the states lies in shells that aren't named, such as most elements' outer s, or in no orbital, as between the atoms. Most metals' empty p shells aren't projected on, so their neighbours' counts and shares take in part of that weight.", "The remaining notes are on the crystal's structure and ground state.", "The gap in r²SCAN+rVV10 is typically 20 to 30% too narrow, by our tests."], "values": {"filled_shells": {"Zn 3d": {"electrons_per_atom": 10.0, "centre_eV": -2.78, "lower_mark_eV": -4.3, "upper_mark_eV": -0.3}, "B 2p": {"electrons_per_atom": 2.3, "centre_eV": -5.03, "lower_mark_eV": -5.9, "upper_mark_eV": -2.1}, "C 2p": {"electrons_per_atom": 2.5, "centre_eV": -2.35, "lower_mark_eV": -7.8, "upper_mark_eV": -0.5}, "N 2p": {"electrons_per_atom": 3.6, "centre_eV": -1.61, "lower_mark_eV": -4.3, "upper_mark_eV": -0.4}}, "shares_within_0.3_eV_of_the_valence_band_top_percent": {"N 2p": 38, "Zn 3d": 33, "C 2p": 9, "B 2p": 3, "the rest": 18}, "shares_within_0.3_eV_of_the_conduction_band_bottom_percent": {"C 2p": 41, "N 2p": 38, "B 2p": 4, "the rest": 17}, "shares_of_the_highest_filled_state_percent": {"N 2p": 40, "Zn 3d": 28, "C 2p": 13, "B 2p": 3, "the rest": 15}, "shares_of_the_lowest_empty_state_percent": {"C 2p": 41, "N 2p": 34, "B 2p": 5, "the rest": 20}}, "structure": {"cell": {"a": 7.463, "c": 5.876}, "sites": [["Zn", "1a", 0, 0, 0], ["B", "2d", "1/3", "2/3", 0.3631], ["C", "2d", "1/3", "2/3", 0.6319], ["C", "6i", 0.2181, 0.7819, 0.2711], ["N", "2d", "1/3", "2/3", 0.828], ["N", "6i", 0.1347, 0.8653, 0.2042]], "relaxed_in": "r²SCAN+rVV10", "starting_structure": "a calculated one from the Materials Project"}, "ground_state": {"method": "r²SCAN+rVV10", "program": "our DFT code", "energy_above_hull_meV_per_atom": 556, "magnetic_order": "none"}, "run_times": {"this_property": ["Our DFT code, r²SCAN+rVV10 single point with density of states (19 atoms, 80 k-points, 810-point k-mesh for the density of states): 13 s on 16 vCPUs (AMD EPYC)."]}}